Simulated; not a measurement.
{"formula": "BiSbTe3", "space_group": "P2/m", "property": "a dopant's or impurity's charge states, levels and formation energy", "of": {"defect": "Si on Te's site", "site": ["Te", "2n", 0.2771, 0.5, 0.3604]}, "series": ["Guests on Te's site in BiSbTe3 (P2/m)", "Si on Te's site in different crystals"], "results": {"r²SCAN+rVV10": {"method": {"name": "r²SCAN+rVV10 supercell at one k-point, searched from several starting structures in PBEsol, corrected for its size, and set against HSE06's band edges, with the energies of the states that are stable or nearly so from a larger supercell of 100 atoms at four k-points", "program": "VASP 6.6.1 for the supercells and the alignment of the band edges, and our DFT code for the host's permittivities, gap in HSE06 and competing phases, with our own scripts for the search, the relaxations and the size correction", "known_error": "As it's run here, against 16 measured levels of s and p elements on a site (12 in Si or Ge), this method was 0.09 eV off on average, or 7% of the gap (34% at worst), where guessing mid-gap is 31% off. That passed our mark. It gave no value for 2 more. For impurities of all sorts it missed our pass mark in Ge, since it lacked over a fifth of the levels and it often mistook the change from one guest to another: 29 levels were 24% of the gap off on average, and mostly too high. The tests of the method as it's run here weren't blind: the calculation, and our rules for which values count, were refined after results on those cases had been seen, though nothing was fitted to them. Formation energies were checked only for 8 interstitial 3d metals in Si, and were 0.43 eV (16%) from measured ones on average, and mostly too low.", "formation_energies": "They are VASP's, all shifted by under 0.01 eV, which is our DFT code's difference from it on single points at a charge of −2, each with its own elements. That is because VASP's PAW files here are lighter."}, "values": {"host_band_gap_in_HSE06_eV": 0.6, "stable_charges": [0, -2], "further_charges_may_be_stable": true, "transition_levels": [{"charges": "0/-2", "above_valence_band_eV": 0.17, "below_conduction_band_eV": 0.43}], "formation_energy_with_fermi_level_at_valence_band_top_eV": {"0": 2.13, "-2": 2.47}, "formation_energy_with_fermi_level_in_mid_gap_eV": 1.86, "growth_for_these_energies": {"favours_the_defect": "most", "chemical_potentials_from_elements_at_0_K_eV": {"Si": -0.1, "Te": -0.22}, "in_equilibrium_with": ["elemental Sb", "solid Sb₂Te₃ from the Materials Project", "solid Bi₂Te₃ from the Materials Project", "solid BiSiTe₃ from OQMD"]}}, "bader_charges": {"method": "Bader's partition of r²SCAN+rVV10's density in our DFT code, on VASP's structures and spins, in units of e. They are usually much smaller than formal charges.", "by_the_cell's_charge": {"0": {"guest": -0.03, "atom_that_it_replaces": -0.41, "nearest_neighbours": [{"element": "Bi", "count": 2, "mean_charge": 0.59, "in_the_perfect_crystal": 0.77}, {"element": "Sb", "count": 1, "mean_charge": 0.34, "in_the_perfect_crystal": 0.6}, {"element": "Te", "count": 1, "mean_charge": -0.38, "in_the_perfect_crystal": -0.37}]}, "−2": {"guest": -0.15, "atom_that_it_replaces": -0.41, "nearest_neighbours": [{"element": "Bi", "count": 2, "mean_charge": 0.48, "in_the_perfect_crystal": 0.77}, {"element": "Sb", "count": 1, "mean_charge": 0.31, "in_the_perfect_crystal": 0.6}]}}}, "second_code": {"method": "Our DFT code repeated the stable states in r²SCAN+rVV10 as single points on VASP's structures and spins, with its own PAW files and its own energies of the elements. It then searched each for a lower electronic state, with the spin free and the atoms held. The structures, the band edges, any change in a larger supercell and any hydrogen-like estimate are taken from the first calculation, so those aren't checked.", "levels_above_valence_band": {"(0/−2)": {"VASP_eV": 0.17, "dft_eV": 0.19, "difference_as_percent_of_the_gap": 2.8}}, "formation_energy_from_the_elements_in_mid_gap": {"VASP_eV": 1.99, "dft_eV": 1.99, "difference_as_percent": -0.1}, "search_by_charge": {"0": "It found no state more than 0.05 eV lower.", "−2": "It found no state more than 0.05 eV lower."}}}, "HSE06": {"method": {"name": "HSE06 supercell at one k-point, with the atoms relaxed from where r²SCAN+rVV10 left them after a search in PBEsol, and corrected for its size, with r²SCAN+rVV10's changes of energy in a larger supercell of 100 atoms at four k-points", "program": "Our DFT code, after the semilocal runs in VASP 6.6.1, with our own scripts for the search, the relaxations and the size correction", "known_error": "As it's run here, against 18 measured levels of s and p elements on a site (13 in Si or Ge), this method was 0.08 eV off on average, or 9% of the gap (36% at worst), and mostly too high, where guessing mid-gap is 32% off. That passed our mark. For impurities of all sorts it missed our pass mark in Ge, since it lacked over a fifth of the levels and it often mistook the change from one guest to another: 30 levels were 24% of the gap off on average, and mostly too high. The tests of the method as it's run here weren't blind: the calculation, and our rules for which values count, were refined after results on those cases had been seen, though nothing was fitted to them."}, "values": {"host_band_gap_eV": 0.63, "stable_charges": [0, -2], "further_charges_may_be_stable": true, "transition_levels": [{"charges": "0/-2", "above_valence_band_eV": 0.24, "below_conduction_band_eV": 0.4}]}}, "DD-RSH-CAM": {"method": {"name": "DD-RSH-CAM supercell at one k-point, with the atoms relaxed from where r²SCAN+rVV10 left them after a search in PBEsol, and corrected for its size, with r²SCAN+rVV10's changes of energy in a larger supercell of 100 atoms at four k-points", "program": "Our DFT code, after the semilocal runs in VASP 6.6.1, with our own scripts for the search, the relaxations and the size correction", "known_error": "As it's run here, against 16 measured levels of s and p elements on a site (13 in Si or Ge), this method was 0.10 eV off on average, or 10% of the gap (42% at worst), and mostly too high, where guessing mid-gap is 31% off. That passed our mark. It gave no value for 2 more. For impurities of all sorts it missed our pass mark in Ge, since it lacked over a fifth of the levels and it often mistook the change from one guest to another: 30 levels were 23% of the gap off on average, and mostly too high. The tests of the method as it's run here weren't blind: the calculation, and our rules for which values count, were refined after results on those cases had been seen, though nothing was fitted to them."}, "values": {"host_band_gap_eV": 0.47, "stable_charges": [0, -2], "further_charges_may_be_stable": true, "transition_levels": [{"charges": "0/-2", "above_valence_band_eV": 0.1, "below_conduction_band_eV": 0.38}]}}}, "formation_energy_from_the_elements_in_mid_gap": {"about": "The guest comes from its element at 0 K, and any atom that it replaces returns to its own, so no compound limits their chemical potentials. The Fermi level is in the middle of HSE06's gap, and each method has its own lowest charge there. The elements have r²SCAN's structures and magnetic orders in each method, but for weak moments and moves worth under 0.05 eV, and any change that r²SCAN found in a larger supercell is added in each. Unless it's noted otherwise, the r²SCAN and rev-vdW-DF2 values are VASP's, shifted by our DFT code's difference from it on single points in r²SCAN. The HSE06 value comes from the same code and supercells as its levels, with no dispersion forces. The rev-vdW-DF2 value comes from single points in VASP on r²SCAN's structures and spins, at each charge within 0.5 eV of the lowest in r²SCAN. HSE06's and rev-vdW-DF2's formation energies haven't been checked against measurements.", "r²SCAN+rVV10": {"program": "VASP, shifted towards our DFT code", "charge": -2, "energy_eV": 1.99}, "HSE06": {"program": "our DFT code", "charge": -2, "energy_eV": 1.96, "by_charge_with_fermi_level_at_valence_band_top_eV": {"0": 2.12, "−2": 2.6}}, "rev-vdW-DF2": {"program": "VASP, shifted towards our DFT code", "charge": -2, "energy_eV": 1.71}, "agreement": {"on_the_sign": "they agree", "spread_eV": 0.28, "spread_as_percent_of_the_mean_size": 15}}, "explaining_quantities": {"about": "These are for the first supercell, and the charges that came out stable, except those whose energy is only an estimate. Each functional relaxes from the last one's structure, and stops once it's predicted to gain under 8 meV more (16 in r²SCAN, after its first step), so distances may be a few hundredths of an Å off its own minimum, or still the last one's. One k-point can split bonds that should be equal, by as much as 6% for a soft centre in a narrow gap, and so a splitting of that size doesn't show a real distortion. A guest's move off its site may be false too. Orbitals are Kohn–Sham ones at the supercell's one k-point, which misses the band edges, and count from that functional's own valence-band top with no correction for the cell's charge, so they aren't transition levels. The nearest atoms needn't all be bonded.", "host_band_edges_on_r²SCAN+rVV10's_structure_with_the_mean_potentials_aligned": {"r²SCAN+rVV10": {"valence_band_top_eV": 0.0}, "HSE06": {"valence_band_top_eV": -0.16}}, "host_static_permittivity_in_r²SCAN_principal_values": [27.1, 157.0, 159.9], "r²SCAN+rVV10": {"moments_and_shares": "within VASP's atomic spheres", "nearest_atoms_of_the_replaced_atom_Å": {"Sb": [3.02], "Bi": [3.05, 3.06]}, "by_charge": {"0": {"nearest_atoms_Å": {"Te": [2.69], "Sb": [2.72], "Bi": [2.82, 2.95]}, "guest_off_its_site_Å": 0.28, "largest_move_of_a_host_atom_Å": 0.95, "the_cell's_moment_μB": 0, "highest_filled_orbital": {"eV": -0.3, "percent_on_the_guest": 1}, "lowest_empty_orbital": {"eV": 0.49, "percent_on_the_guest": 7}}, "-2": {"no_atom_moved_in_this_functional": true, "nearest_atoms_Å": {"Sb": [2.71], "Bi": [2.8, 2.8]}, "guest_off_its_site_Å": 0.2, "largest_move_of_a_host_atom_Å": 0.45, "the_cell's_moment_μB": 0, "highest_filled_orbital": {"eV": -0.03, "percent_on_the_guest": 9}, "lowest_empty_orbital": {"eV": 0.67, "percent_on_the_guest": 1}}}}, "HSE06": {"moments_and_shares": "Hirshfeld's and Voronoi's, in our DFT code", "nearest_atoms_of_the_replaced_atom_Å": {"Sb": [2.99], "Bi": [3.04, 3.06]}, "by_charge": {"0": {"nearest_atoms_Å": {"Te": [2.63], "Sb": [2.71], "Bi": [2.81, 2.94]}, "guest_off_its_site_Å": 0.28, "largest_move_of_a_host_atom_Å": 1.08, "the_cell's_moment_μB": 0, "highest_filled_orbital": {"eV": -0.28, "percent_on_the_guest": 1}, "lowest_empty_orbital": {"eV": 0.85, "percent_on_the_guest": 7}}, "-2": {"nearest_atoms_Å": {"Sb": [2.69], "Bi": [2.78, 2.79]}, "guest_off_its_site_Å": 0.19, "the_cell's_moment_μB": 0, "highest_filled_orbital": {"eV": -0.02, "percent_on_the_guest": 13}, "lowest_empty_orbital": {"eV": 0.94, "percent_on_the_guest": 2}}}}, "DD-RSH-CAM": {"moments_and_shares": "Hirshfeld's and Voronoi's, in our DFT code", "nearest_atoms_of_the_replaced_atom_Å": {"Sb": [3.01], "Bi": [3.05, 3.06]}, "by_charge": {"0": {"nearest_atoms_Å": {"Te": [2.68], "Sb": [2.72], "Bi": [2.82, 2.95]}, "guest_off_its_site_Å": 0.27, "largest_move_of_a_host_atom_Å": 0.98, "the_cell's_moment_μB": 0, "highest_filled_orbital": {"eV": -0.31, "percent_on_the_guest": 2}, "lowest_empty_orbital": {"eV": 0.61, "percent_on_the_guest": 9}}, "-2": {"nearest_atoms_Å": {"Sb": [2.7], "Bi": [2.79, 2.8]}, "guest_off_its_site_Å": 0.19, "the_cell's_moment_μB": 0, "highest_filled_orbital": {"eV": -0.04, "percent_on_the_guest": 12}, "lowest_empty_orbital": {"eV": 0.76, "percent_on_the_guest": 2}}}}}, "structure": {"host": {"relaxed_in": "r²SCAN+rVV10", "relaxed_by": "our DFT code", "cell": {"a": 7.526, "b": 4.339, "c": 10.692, "beta": 103.61}, "sites": [["Bi", "2m", 0.3967, 0, 0.1951], ["Sb", "2n", 0.1013, 0.5, 0.8084], ["Te", "1a", 0, 0, 0], ["Te", "1e", 0.5, 0.5, 0], ["Te", "2m", 0.2064, 0, 0.646], ["Te", "2n", 0.2771, 0.5, 0.3604]], "starting_structure": "an ordered model of a disordered alloy, made by putting other elements into a structure from the Materials Project or the Crystallography Open Database and relaxing it with the learned potential PET-OMat"}, "defect_in_r²SCAN+rVV10": {"supercell_vectors_Å": [[-7.526, 8.678, 0.004], [5.016, 4.339, 10.388], [2.51, 8.678, -10.393]], "the_16_nearest_atoms_from_the_guest_by_charge_Å": {"0": [["Te", -0.77, -1.36, 2.19], ["Sb", -2.25, 0.14, -1.52], ["Bi", 1.28, -1.91, -1.63], ["Bi", 1.31, 2.21, -1.46], ["Te", -1.13, 2.52, 2.71], ["Te", 2.83, 0.19, 2.73], ["Te", -3.56, -2.04, -0.19], ["Te", -3.54, 2.34, -0.17], ["Te", 0.12, -4.24, -0.14], ["Te", 4.02, -2.01, -0.24], ["Te", -1.05, -2.01, -3.95], ["Te", 0.13, 4.56, -0.1], ["Te", 4.01, 2.29, -0.19], ["Te", 2.66, 0.17, -3.91], ["Sb", -2.25, 0.29, 4.19], ["Te", -0.98, 2.45, -4.05]], "-2": [["Sb", -2.16, 0.05, -1.63], ["Bi", 1.15, -1.92, -1.69], ["Bi", 1.1, 1.97, -1.66], ["Te", -1.29, -2.13, 2.67], ["Te", 2.55, -0.01, 2.64], ["Te", -1.28, 2.16, 2.7], ["Te", -3.6, -2.22, -0.23], ["Te", -3.62, 2.19, -0.21], ["Te", 0.01, -4.34, -0.2], ["Te", -0.06, 4.34, -0.18], ["Te", 3.86, -2.15, -0.26], ["Te", 3.89, 2.13, -0.28], ["Te", -1.19, 2.2, -3.96], ["Te", -1.22, -2.18, -3.99], ["Te", 2.54, 0.02, -3.96], ["Sb", -2.47, -0.03, 4.37]]}}}, "notes": {"on all the methods": ["Charges from 0 to −2 were calculated, in a supercell of 50 atoms whose images lie 11.5 Å apart. There, at one mean-value k-point, away from Γ, VASP relaxed 70 defect structures with PBEsol, and then, with r²SCAN+rVV10, the best at each charge that the defect held. A relaxation stops, often at its first step in the second functional, once it is predicted to gain under 4 meV more in the first or 8 meV in the second (16 after its first step), and that gain is counted. One that runs out of steps may have up to 50 meV left. The size correction (after Kumagai and Oba) uses a static permittivity of 27 to 160 by axis. Across a direct gap of only 0.47 eV that permittivity may be too large, and so the correction too small. It may also be unconverged. Of the structures in PBEsol, 20 began from random distortions on the reported site, at charges of 0, −1 and −2. Where PBEsol left other forms near the best there, the lowest few were relaxed in r²SCAN+rVV10 too. Last, two in PBEsol began from the best structure of a nearby charge. That stage found no clearly lower state that is counted. Since the first supercell's size can decide between close structures, one more of them, at a charge of 0, was relaxed in r²SCAN+rVV10 in a larger one too. No clearly lower state came of that. Each of three sites of Te had its own search through the charges. The numbers here are for the site Te4, on which the defect costs least in r²SCAN+rVV10, to within 0.05 eV, at a charge of 0. Of the four sites that Te has, only three were calculated.", "No run was made at a positive charge, since the search stops where PBEsol shows no level of the defect's own for more holes, so such a state isn't ruled out.", "The levels on the other sites are only for information, and are from r²SCAN+rVV10's energies in the first supercell, counted from HSE06's valence-band top. On Te1 it costs 0.26 eV less in mid-gap, and has (0/−1) shallow, under 0.01 eV from the valence-band top by a hydrogen-like model; (−1/−2) shallow, under 0.01 eV from the valence-band top by a hydrogen-like model. On Te2 it costs 0.11 eV less in mid-gap, and has (0/−1) shallow, under 0.01 eV from the valence-band top by a hydrogen-like model; (−1/−2) shallow, under 0.01 eV from the valence-band top by a hydrogen-like model.", "Only the nearest neighbours are listed, so longer bonds may be left out.", "An element's sites are numbered in the order in which the structure lists them.", "Every value leaves out spin–orbit coupling, which in r²SCAN+rVV10 narrows the host's gap by 0.35 eV (78%).", "The host was relaxed with its symmetry kept. On a coarser k-mesh that both codes took, VASP's gap with the supercell's PAW files differs from our DFT code's in HSE06 by −0.069 eV (−11.4%), and in DD-RSH-CAM by −0.055 eV (−11.9%). The conduction-band bottom is set by our DFT code's gap, so depths below it from VASP's cells would change by as much against VASP's own.", "DD-RSH-CAM's share of exact exchange comes from the electronic permittivity in r²SCAN, and wasn't made self-consistent. Fitted to the screening in the random-phase approximation on r²SCAN's bands, its inverse range is 1.17 Å⁻¹.", "Spin–orbit coupling closes the host's gap in r²SCAN, or nearly does, and may invert its bands, so that gap's change may understate how far the edges move.", "The search can still miss a lower structure. In 91 settled defects of a random sample, twelve further random starting structures at each charge that they held lowered the least energy at some Fermi level by over 0.1 eV in 11, in r²SCAN's first supercell. The median of those falls was 0.4 eV (17% of the gap), and the largest 1.9 eV. Counting unstable charges too, 27 of 424 states fell by over 0.1 eV. This record's values include no such further random structures.", "To scale any error here, 0.1 eV is 17% of this crystal's gap in HSE06. The tests and other runs of ours that the methods' notes cite mostly used earlier builds of the programs."], "on r²SCAN+rVV10": ["Aligned by the mean electrostatic potential, HSE06's valence-band top lies 0.16 eV below r²SCAN+rVV10's, and its conduction-band bottom 0.01 eV above r²SCAN+rVV10's, whose gap is 0.44 eV with the supercell's settings. Unless it is said below, a deep level stays put while those edges move, so its depth changes by that edge's shift.", "With r²SCAN+rVV10, VASP also relaxed the states that are stable or nearly so in a larger supercell, of 100 atoms whose images lie 15.1 Å apart, and corrected them likewise. That changed their energies by +0.22 eV at 0, +0.10 eV at −1 and +0.04 eV at −2. In that cell they and the perfect crystal were last relaxed with four k-points in place of one, which by itself changed their energies by up to 0.01 eV, except that a state with a trapped or a widely spread carrier kept one, and takes that change from a state without it. The results include those changes, while the structures are the first cell's. Any other charge takes the change of the nearest one that was repeated. Counting from the valence-band top, the first cell alone gave (0/−2) at 0.26 eV.", "The level (0/−2) takes more than one electron at once (negative U), and there the charge −1 lies 0.17 eV higher by a hydrogen-like estimate.", "At a charge of −2, it has 1 Sb at 2.71 Å and 2 Bi at 2.80 Å, where Te had 1 Sb at 2.99 Å and 2 Bi at 3.06 Å. At a charge of 0, it has 1 Te at 2.69 Å, 1 Sb at 2.72 Å and 2 Bi at 2.82 to 2.95 Å, where Te had 1 Sb at 2.99 Å and 2 Bi at 3.06 Å, and lies 0.3 Å off the site, and one Te atom has moved 0.9 Å towards the defect's site.", "These energies put the crystal 2 meV per atom above its competing phases of other formulas, which is within the functional's error, so it is taken as level with them, which narrows the chemical potentials' range or fixes them.", "The chemical potentials rest on energies at 0 K in r²SCAN+rVV10, by our DFT code, of the elements, the host and any competing phases, each relaxed within its symmetry and searched for lower magnetic states in small cells. Those phases were picked from lists of known and predicted crystals by earlier calculations and learned potentials' estimates, so one may have been missed. Unmeasured cells that seem to be only the host with a little of the guest weren't counted.", "The potentials depend on a compound of which our lists have no measured structure. If it isn't really so stable, the defect would usually cost less."], "on HSE06": ["Our DFT code then relaxed the perfect cell and three of the defect's structures in HSE06, on the same lattice but without dispersion forces. The perfect cell's atoms moved by up to 0.05 Å, which gained 0.05 eV, and the defect's structures were given the same moves beforehand. The valence-band top and the gap of 0.63 eV are HSE06's by our DFT code for the crystal's own cell, whose atoms were relaxed likewise, but on a k-mesh and with its symmetry kept. That widened the gap by 0.03 eV.", "At each structure's end our DFT code searched for a lower electronic state, with the net spin free. The atoms were held in that search, so it can miss a state that is lower only once they have moved. For the states that count it found none more than 0.03 eV lower.", "With r²SCAN+rVV10, VASP also relaxed the states that are stable or nearly so in a larger supercell, of 100 atoms whose images lie 15.1 Å apart, and corrected them likewise. That changed their energies by +0.22 eV at 0, +0.10 eV at −1 and +0.04 eV at −2. In that cell they and the perfect crystal were last relaxed with four k-points in place of one, which by itself changed their energies by up to 0.01 eV, except that a state with a trapped or a widely spread carrier kept one, and takes that change from a state without it. HSE06 wasn't run in that cell, and its energies at those charges are given the same changes. Any other charge takes the change of the nearest one that was repeated.", "As the Fermi level rises through the gap, the defect's charge goes from 0 to −2. (0/−2) lies 0.24 eV above the valence-band top and 0.40 eV below the conduction-band bottom. It takes more than one electron at once (negative U), and there the charge −1 lies 0.12 eV higher. No positive state was found to be stable in the gap.", "Counting from the valence-band top, the study from r²SCAN+rVV10's energies, in HSE06's gap of 0.60 eV on r²SCAN's structure, has (0/−2) at 0.17 eV.", "At a charge of −2, it has 1 Sb at 2.69 Å and 2 Bi at 2.78 Å, where Te had 1 Sb at 2.96 Å and 2 Bi at 3.06 Å. At a charge of 0, it has 1 Te at 2.63 Å, 1 Sb at 2.71 Å and 2 Bi at 2.81 to 2.94 Å, where Te had 1 Sb at 2.96 Å and 2 Bi at 3.06 Å, and lies 0.3 Å off the site, and one Te atom has moved 1.1 Å towards the defect's site.", "The defect's own relaxation in HSE06 gained 0.06 eV at 0, 0.03 eV at −1 and 0.01 eV at −2.", "The following capture's numbers are only for information, and aren't settled, since one of its two states isn't counted as stable. At a charge of −1 the defect can capture a hole from the valence-band top, which frees 0.36 eV. The atoms then move, by 12.8 amu^½ Å in mass-weighted distance, and give 0.44 eV to phonons, which is more than that, so it gives off no light. Of that relaxation, 0.03 eV is the correction for the cell's size, mostly for the ions' polarisation beyond it. The motion and its forces are only those within the cell. The two states' parabolas cross 0.00 eV up, which is the classical barrier to capture without light. Any error in HSE06's gap passes into these energies. This capture is at the level (0/−1), 0.36 eV above the valence-band top and 0.28 eV below the conduction-band bottom. That isn't among the levels above, since the state at a charge of −1 misses being stable by 0.12 eV where it comes nearest. In that state, with one unpaired electron, it has 1 Sb at 2.69 Å and 2 Bi at 2.80 Å, where Te had 1 Sb at 2.96 Å and 2 Bi at 3.06 Å."], "on DD-RSH-CAM": ["Our DFT code then relaxed the perfect cell and three of the defect's structures in DD-RSH-CAM, on the same lattice but without dispersion forces. The perfect cell's atoms moved by up to 0.02 Å, which gained 0.00 eV, and the defect's structures were given the same moves beforehand. The valence-band top and the gap of 0.47 eV are DD-RSH-CAM's by our DFT code for the crystal's own cell, whose atoms were relaxed likewise, but on a k-mesh and with its symmetry kept. That widened the gap by 0.01 eV. DD-RSH-CAM's share of exact exchange falls from 100% at short range to 3% at long range, which is the inverse of the crystal's electronic permittivity, and is half way between at 0.4 Å.", "At each structure's end our DFT code searched for a lower electronic state, with the net spin free. The atoms were held in that search, so it can miss a state that is lower only once they have moved. For the states that count it found none more than 0.03 eV lower.", "With r²SCAN+rVV10, VASP also relaxed the states that are stable or nearly so in a larger supercell, of 100 atoms whose images lie 15.1 Å apart, and corrected them likewise. That changed their energies by +0.22 eV at 0, +0.10 eV at −1 and +0.04 eV at −2. In that cell they and the perfect crystal were last relaxed with four k-points in place of one, which by itself changed their energies by up to 0.01 eV, except that a state with a trapped or a widely spread carrier kept one, and takes that change from a state without it. DD-RSH-CAM wasn't run in that cell, and its energies at those charges are given the same changes. Any other charge takes the change of the nearest one that was repeated.", "As the Fermi level rises through the gap, the defect's charge goes from 0 to −2. (0/−2) lies 0.10 eV above the valence-band top and 0.38 eV below the conduction-band bottom. It takes more than one electron at once, but there the charge −1 lies 0.06 eV higher, so near that a negative U isn't shown. No positive state was found to be stable in the gap.", "Counting from the valence-band top, the study from r²SCAN+rVV10's energies, in HSE06's gap of 0.6 eV, has (0/−2) at 0.17 eV. That puts (0/−2) 0.43 eV below HSE06's conduction-band bottom.", "At a charge of −2, it has 1 Sb at 2.70 Å and 2 Bi at 2.80 Å, where Te had 1 Sb at 2.98 Å and 2 Bi at 3.06 Å. At a charge of 0, it has 1 Te at 2.68 Å, 1 Sb at 2.72 Å and 2 Bi at 2.82 to 2.95 Å, where Te had 1 Sb at 2.98 Å and 2 Bi at 3.06 Å, and lies 0.3 Å off the site, and one Te atom has moved 1.0 Å towards the defect's site.", "The defect's own relaxation in DD-RSH-CAM gained 0.01 eV at 0, 0.01 eV at −1 and 0.01 eV at −2.", "The following capture's numbers are only for information, and aren't settled, since one of its two states isn't counted as stable. At a charge of 0 the defect can capture an electron from the conduction-band bottom, which frees 0.31 eV. The atoms then move, by 11.7 amu^½ Å in mass-weighted distance, and give 0.33 eV to phonons, which is more than that, so it gives off no light. By the forces that set off that motion, the phonons' mean energy is 9 meV, and so the Huang–Rhys factor is 38. The two states' parabolas cross 0.00 eV up, which is the classical barrier to capture without light. Any error in DD-RSH-CAM's gap passes into these energies. This capture is at the level (0/−1), 0.16 eV above the valence-band top and 0.31 eV below the conduction-band bottom. That isn't among the levels above, since the state at a charge of −1 misses being stable by 0.06 eV where it comes nearest. In that state, with one unpaired electron, it has 1 Sb at 2.70 Å and 2 Bi at 2.81 Å, where Te had 1 Sb at 2.98 Å and 2 Bi at 3.06 Å."]}, "run_times": ["HSE06 single point, with a search for lower states, in our DFT code (50 atoms): 13 s on one H100.", "HSE06 relaxation, with a search for lower states, in our DFT code, 4 runs (50 atoms): 161 to 1,133 s each on 8 vCPUs (AMD EPYC, Intel Xeon).", "HSE06 band edges of the host in our DFT code (10 atoms): 12 s on 16 vCPUs (AMD EPYC).", "HSE06 relaxation of the host's own cell in our DFT code (10 atoms): 47 s on 8 vCPUs (AMD EPYC).", "HSE06 band edges of the host in our DFT code (10 atoms): 24 s on 8 vCPUs (AMD EPYC).", "DD-RSH-CAM single point, with a search for lower states, in our DFT code, 2 runs (50 atoms): 219 to 311 s each on 8 vCPUs (AMD EPYC).", "DD-RSH-CAM relaxation, with a search for lower states, in our DFT code, 4 runs (50 atoms): 155 to 949 s each on 8 vCPUs (AMD EPYC, Intel Xeon).", "DD-RSH-CAM band edges of the host in our DFT code (10 atoms): 14 s on 16 vCPUs (AMD EPYC).", "DD-RSH-CAM relaxation of the host's own cell in our DFT code (10 atoms): 58 s on 8 vCPUs (AMD EPYC).", "DD-RSH-CAM band edges of the host in our DFT code (10 atoms): 74 s on 8 vCPUs (Intel Xeon).", "HSE06 single point, with a search for lower states, in our DFT code (50 atoms): 125 s on 8 vCPUs (AMD EPYC).", "HSE06 single point of a reference in our DFT code, 2 runs (2 to 3 atoms): 7 to 22 s each on 8 vCPUs (AMD EPYC).", "r²SCAN+rVV10 single point, with a search for lower states, in our DFT code, 3 runs (50 atoms): 48 to 138 s each on 8 vCPUs (AMD EPYC, Intel Xeon).", "r²SCAN+rVV10 single point of a reference in our DFT code, 2 runs (2 to 3 atoms): 5 to 7 s each on 8 vCPUs (AMD EPYC, Intel Xeon)."]}